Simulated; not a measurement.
{"formula": "Ba4RhSbO8", "space_group": "Cmmm", "property": "point defect", "of": {"defect": "interstitial O"}, "method": {"name": "r²SCAN supercell at one k-point, searched from several starting structures in PBEsol, corrected for its size, and set against HSE06's band edges", "program": "VASP 6.6.1, with our DFT code for the band edges and the permittivity, and pydefect 0.10.1 for the correction"}, "notes": ["Charges from 0 to −2 were calculated, in a supercell of 84 atoms whose images lie 11.5 Å apart. There, at one mean-value k-point, away from Γ, VASP relaxed ten defect structures with PBEsol, and then, with r²SCAN, the best at each charge that the defect held. A relaxation stops, often at its first step in the second functional, once it is predicted to gain under 4 meV more in the first or 8 meV in the second, and that gain is counted. One that runs out of steps may have up to 50 meV left. The size correction (after Kumagai and Oba) uses a static permittivity of 12.8 to 15.8 by axis.", "O₂ is taken as no richer than at 1000 K and 1 bar, and all else is at 0 K."], "caution": "Some of these results are doubtful; see the notes after them.", "values": {"host_band_gap_eV": 1.84, "stable_charges": [0, -2], "further_charges_may_be_stable": true, "transition_levels": [{"charges": "0/-2", "above_valence_band_eV": 1.84, "below_conduction_band_eV": 0.0}], "formation_energy_with_fermi_level_at_valence_band_top_eV": {"0": 1.96, "-1": 3.87, "-2": 5.64}, "formation_energy_with_fermi_level_in_mid_gap_eV": 1.96, "growth_for_these_energies": {"favours_the_defect": "most", "chemical_potentials_from_elements_at_0_K_eV": {"O": -1.45}, "in_equilibrium_with": ["solid Ba₅Sb₂O₁₀ (structure by analogy)", "solid Ba₅Rh₂O₉ (structure by analogy)", "solid Ba₉Rh₈O₂₄ from the Materials Project"]}, "opposite_growth": {"chemical_potentials_from_elements_at_0_K_eV": {"O": -2.2}, "in_equilibrium_with": ["elemental Rh", "solid Ba₅Sb₂O₁₀ (structure by analogy)", "solid BaO from the Materials Project"], "adds_to_formation_energy_eV": 0.75}}, "structure": {"cell": {"a": 5.76, "b": 13.321, "c": 5.76}, "sites": [["Ba", "4i", 0, 0.3535, 0], ["Ba", "4j", 0, 0.144, 0.5], ["Rh", "2a", 0, 0, 0], ["Sb", "2c", 0.5, 0, 0.5], ["O", "4i", 0, 0.158, 0], ["O", "4j", 0, 0.3509, 0.5], ["O", "8o", 0.2535, 0, 0.2576]], "relaxed_in": "r²SCAN", "starting_structure": "a guess, made by putting other elements into another crystal's structure, and relaxing or resizing it with learned potentials"}, "ground_state": {"method": "r²SCAN", "program": "our DFT code", "energy_above_hull_meV_per_atom": 0, "magnetic_order": "none"}, "notes_on_the_results": {"notes": ["Aligned by the mean electrostatic potential, HSE06's valence-band top lies 0.99 eV below r²SCAN's, and its conduction-band bottom 0.44 eV above r²SCAN's, whose gap is 0.42 eV with the supercell's settings. These values leave out spin–orbit coupling, which narrows the ground state's gap by 0.02 eV. Unless it is said below, a deep level stays put while those edges move, so its depth changes by that edge's shift.", "The level (0/−2) takes more than one electron at once, but there the charge −1 lies 0.08 eV higher, so near that a negative U isn't shown.", "At a charge of −2, it has 4 Ba at 2.37 to 2.41 Å and 4 O at 2.70 to 2.79 Å. At a charge of 0, it has 1 O at 1.47 Å.", "From its element at 0 K, whatever else that would form, it costs 1.45 eV less.", "No run was made at a positive charge, since the search stops where PBEsol shows no level of the defect's own for more holes, so such a state isn't ruled out. That near the conduction-band bottom, and at so high a charge, (0/−2) may not lie in the gap at all, given the error of the correction for the cell's size. Not every starting structure settled in the search for a distortion that traps a hole at a charge of −2, so a lower state at a charge of −1 may have been missed.", "The level (0/−2) lies inside r²SCAN's own conduction band, and would leave the gap if it moved with that edge to HSE06's. Only its likeliest places were calculated, so a lower one may have been missed. Only the nearest neighbours are listed, so longer bonds may be left out.", "The remaining notes are on the crystal's structure and ground state.", "In our tests on compounds of Rh, Ir, Pd, Pt or Au with oxygen or a halogen, so narrow a gap in r²SCAN was typically 45 to 65% narrower than HSE06's, which may itself be too wide."], "on_the_method": {"known_error": "This sort of defect wasn't checked systematically, but donors' levels deeper than 0.1 eV were 0.4 eV from measured ones on average, and anion vacancies' 0.6 eV; formation energies were 0.5 eV off for Schottky and Frenkel pairs, nearly all in halides, and a like calculation of neutral oxygen vacancies was 0.8 eV off."}}, "run_times": {"this_property": ["Our DFT code, r²SCAN single point (14 atoms, 48 k-points): 5 s on 4 vCPUs (AMD EPYC).", "Our DFT code, HSE06 single point with band energies (14 atoms, 90 k-points, bands at 4 k-points): 2.3 min on 16 vCPUs (Intel Xeon).", "Our DFT code, r²SCAN single point with band energies (14 atoms, 90 k-points, bands at 4 k-points): 10 s on 4 vCPUs (AMD EPYC).", "Our DFT code, r²SCAN DFPT Γ-point phonons, permittivity and Born charges with their ground state (14 atoms, 200 k-points, further k-points of its own for the field's response): 98 s on 16 vCPUs (AMD EPYC).", "pydefect, finite-size charge corrections, 6 runs: 2 s each on 4 vCPUs, summing to 12 s.", "Its runs, timed or not, include those on the perfect crystal, and any on an element, but not those behind its hull of competing phases."]}}